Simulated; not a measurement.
{"formula": "Ca2YAgSe4", "space_group": "P2/m", "property": "relaxed structure and formation energy", "method": {"name": "r²SCAN+rVV10", "program": "dft"}, "notes": ["A learned potential took the relaxation's first steps, and DFT finished it. No distortion of lower symmetry was looked for, except any that an order of spins or orbitals brings, so the crystal may be unstable against one.", "The hull is built from a list of measured and predicted phases of these elements, in the same method. Most of those were relaxed by a learned potential and then loosely by DFT, which in a few left the potential's cell as it was.", "In our tests the cohesive energies of 22 transition metals missed by 0.4 eV per atom on average, and a compound carries its elements' errors in proportion.", "A label such as Ca1 counts that element's sites, in the structure's order.", "The formation energy is relative to fcc Ag, fcc Ca, hcp Y (ferromagnetic in r²SCAN+rVV10, unlike the real metal; the moments lower that metal by about 40 meV per Y atom) and trigonal Se.", "Our list of phases has no other structure of this formula, so none was compared.", "r²SCAN+rVV10 puts Cu's and Ag's filled d levels too high, so such a compound's gap is typically 0.6 to 1.1 eV too narrow, and can close."], "structure": {"cell": {"a": 7.12, "b": 4.143, "c": 7.123, "beta": 109.55}, "sites": [["Ag", "1a", 0, 0, 0], ["Ca", "1e", 0.5, 0.5, 0], ["Ca", "1g", 0.5, 0, 0.5], ["Y", "1f", 0, 0.5, 0.5], ["Se", "2m", 0.2449, 0, 0.7426], ["Se", "2n", 0.243, 0.5, 0.2522]], "relaxed_in": "r²SCAN+rVV10", "before_relaxation": {"source": "a calculated one from the Alexandria database", "space_group": "P2/m", "cell": {"a": 7.183, "b": 4.177, "c": 7.214, "beta": 109.74}, "sites": [["Ag", "1a", 0, 0, 0], ["Ca", "1e", 0.5, 0.5, 0], ["Ca", "1g", 0.5, 0, 0.5], ["Y", "1f", 0, 0.5, 0.5], ["Se", "2m", 0.2458, 0, 0.7408], ["Se", "2n", 0.2414, 0.5, 0.2517]]}}, "values": {"formation_energy_eV_per_atom": -1.835, "energy_above_hull_meV_per_atom": 49, "cohesive_energy_eV_per_atom": 4.68, "band_gap_eV": 1.05, "gap_is_direct": false, "least_direct_gap_eV": 1.53, "density_g_per_cm3": 4.97, "volume_Å3_per_atom": 24.75, "magnetic_order": "none", "dimensions_of_bonding": 3, "is_polar": false, "nearest_neighbours_Å": {"Y–Se": 2.86, "Ag–Se": 2.9, "Ca–Se": 2.9}, "neighbours": {"Ag": "6 Se (4 at 2.90 and 2 at 2.92 Å) [AgSe₆ octahedron]", "Ca1": "6 Se (4 at 2.95 and 2 at 2.96 Å) [CaSe₆ octahedron]", "Ca2": "6 Se (2 at 2.90 and 4 at 2.93 Å) [CaSe₆ octahedron]", "Y": "6 Se (2 at 2.86 and 4 at 2.88 Å) [YSe₆ octahedron]", "Se1": "2 Y at 2.88 Å, 3 Ca (1 at 2.90 and 2 at 2.95 Å) and 1 Ag at 2.92 Å", "Se2": "1 Y at 2.86 Å, 2 Ag at 2.90 Å and 3 Ca (2 at 2.93 and 1 at 2.96 Å)"}, "lowest_mixture_of_other_formulas": [{"formula": "CaSe", "space_group": "Fm-3m", "share_of_atoms": 0.5, "formation_energy_eV_per_atom": -2.337, "structure_is_from": "the Materials Project"}, {"formula": "YAgSe2", "space_group": "P-42_1m", "share_of_atoms": 0.5, "formation_energy_eV_per_atom": -1.43, "structure_is_by_analogy": true}], "energy_above_that_mixture_meV_per_atom": 49}, "notes_on_the_results": {"notes": ["Through its 6 Se, Ag shares edges with 2 Ag, 6 Ca and 4 Y, and corners with 6 Ca. Through its 6 Se, Ca1 shares edges with 4 Ag, 6 Ca and 2 Y, and corners with 6 Y. Through its 6 Se, Ca2 shares edges with 2 Ag, 6 Ca and 4 Y, and corners with 6 Ag. Through its 6 Se, Y shares edges with 4 Ag, 6 Ca and 2 Y, and corners with 6 Ca.", "No moments survive from a start with parallel spins.", "The band gap is indirect, from the zone-boundary point k = (0, 0, 0.5) to Γ. The least direct gap lies at a point near k = (0.07, 0, −0.2). Here k is in the reciprocal axes of the conventional cell."], "on_the_method": {"known_error": "On compounds with a large volume per atom in our tests, it missed measured formation enthalpies by 0.06 eV per atom and volumes by 1.7% on average. Its competing phases and elements may have used any of our builds. Put on one zero, their energies agreed within 0.13 meV per atom in nine of ten, but about one magnetic run in fifty ended in another state."}}, "run_times": {"relaxation_and_ground_state": ["The learned potential PET-MAD, first guess at the structure, which DFT may not use (8 atoms): 14 s on 4 vCPUs (AMD EPYC).", "r²SCAN+rVV10 single point, 2 runs (8 atoms): 13 s (48 k-points, spin-polarised) and 25 s (210 k-points) on 4 vCPUs (AMD EPYC).", "r²SCAN+rVV10 relaxation (8 atoms, 48 k-points, 5 steps): 11 s on 4 vCPUs (Intel Xeon).", "r²SCAN+rVV10 single point with band energies (8 atoms, 54 k-points, bands at 114 k-points): 8 s on 16 vCPUs (AMD EPYC).", "r²SCAN+rVV10 single point with band energies, 3 runs (8 atoms, 54 k-points): from 12 s (bands at 11 k-points) to 21 s (bands at 49 k-points) on 4 vCPUs, summing to 51 s.", "Together these used 9.7 vCPU-minutes."]}}